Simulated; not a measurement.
{"formula": "In2SnSbTe4", "space_group": "P2/m", "property": "Mössbauer parameters", "of": {"nucleus": "119Sn"}, "method": {"name": "r²SCAN+rVV10", "program": "dft", "known_error": "In our tests its isomer shifts missed 27 measured ones by 0.12 mm/s on average, and its splittings were typically a quarter off, and too large for tin(II)."}, "notes": ["The parameters are for atoms at rest. Velocities are for the γ ray of 23.87 keV. The splitting has the sign of eQVzz, for the excited level's tabulated quadrupole moment Q of −132 mb (Stone, IAEA, INDC(NDS)-0833, 2021).", "The isomer shift is against CaSnO₃ or SnO₂, from the density at the nucleus by a straight line that is fitted to the measured shifts of 27 sites. How well it ranks similar crystals hasn't been tested.", "Spin–orbit coupling is left out, which can move the gradients at and beside In, Sn, Sb and Te. In our tests it moved some heavy elements' by next to nothing, and Bi's in Bi₂Se₃ by over half."], "caution": "Some of these results are doubtful; see the notes after them.", "structure": {"cell": {"a": 7.661, "b": 4.415, "c": 7.712, "beta": 109.12}, "sites": [["In", "1a", 0, 0, 0], ["In", "1e", 0.5, 0.5, 0], ["Sn", "1f", 0, 0.5, 0.5], ["Sb", "1g", 0.5, 0, 0.5], ["Te", "2m", 0.2514, 0, 0.75], ["Te", "2n", 0.254, 0.5, 0.2535]], "relaxed_in": "r²SCAN+rVV10", "starting_structure": "a calculated one from the Alexandria database"}, "values": {"sites": {"Sn": {"isomer_shift_mm_per_s": 3.36, "quadrupole_splitting_mm_per_s": 0.03}}}, "ground_state": {"method": "r²SCAN+rVV10", "program": "dft", "energy_above_hull_meV_per_atom": 69, "magnetic_order": "none"}, "notes_on_the_results": {"notes": ["At Sn, a coarser mesh of k-points changes the quadrupole splitting by 0.01 mm/s.", "So its gradient, in 10²¹ V/m², isn't given as a value: Vzz = −0.31 at 55° to its shortest bond (to Te) and η = 0.46.", "By Löwdin's projections, Sn's valence shell holds 1.85 s and 2.02 p electrons, of which the p orbital along the axis of Vzz holds 0.68 electrons, and the two across it 0.67 each on average. These counts move charge from anions to cations, so they compare only between sites with like neighbours, and to about 0.03 electron. In our tests an imbalance of under 0.2 electron followed the gradient poorly. In a few test crystals an s electron was worth about +3.6 mm/s of shift, and a p electron −0.4."]}, "run_times": {"this_property": ["r²SCAN+rVV10 single point with electric field gradients, 2 runs (8 atoms): 17 s (770 k-points) and 27 s (1,620 k-points) on 16 vCPUs (AMD EPYC).", "r²SCAN+rVV10 single point (8 atoms, 384 k-points): 17 s on 16 vCPUs (AMD EPYC).", "Together these used 16 vCPU-minutes."]}}